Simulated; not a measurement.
{"formula": "Sc2AuSe", "space_group": "R-3m", "property": "optical response and colour of a metal", "method": {"name": "r²SCAN", "program": "dft", "known_error": "In our tests on 21 metals, its reflectance near 633 nm missed the measured one by 4 percentage points in the median, but by 19 to 28 in copper, TiN and AuAl₂, and in an earlier test by 38 in VN."}, "notes": ["The spectrum is that of independent particles, without local fields or spin–orbit coupling. The free electrons' damping isn't calculated, but taken as 0.1 eV. The transitions between bands are smeared by 0.1 eV, and their lifetimes, which would smooth peaks and dips, are left out.", "A reflectance is a flat surface's at normal incidence, and the colour is that of its mirror reflection in daylight. They and ε are means over polarisations. The film is free-standing and has that mean ε, and the sunlight is AM1.5G. The sphere is far smaller than the wavelength, and a value for a range is a mean over photon energy. The dip is the lowest clear local minimum from 390 to 750 nm, and its place is only rough.", "r²SCAN puts the filled d bands of Au too high, so any transitions from them begin too low, in a true metal by some tenths of an eV.", "The lowest plasmon is taken as the first energy at which ε₁ rises through zero with an ε₂ under 2, or under 5 if that zero is sharp. The strongest peak of energy loss can lie far higher. Over 8 eV ε₁ often grazes zero, so the plasmon can be many eV wide, and another zero could have counted. Its energy hasn't been tested against measurement."], "structure": {"cell": {"a": 3.727, "c": 20.974}, "sites": [["Sc", "6c", 0, 0, 0.2486], ["Au", "3a", 0, 0, 0], ["Se", "3b", 0, 0, 0.5]], "relaxed_in": "r²SCAN", "starting_structure": "a calculated one from the Alexandria database"}, "values": {"unscreened_plasma_energy_of_free_electrons_eV": 3.73, "least_unscreened_plasma_energy_over_polarisations_eV": 3.56, "polarisation_of_plasmon_and_onset": "along c", "lowest_plasmon_eV": 11.99, "interband_onset_eV": null, "reflectance_percent": {"450 nm": 34, "550 nm": 45, "633 nm": 49, "650 nm": 47}, "permittivity_at_633_nm": {"ε1": 1.6, "ε2": 16}, "dip_in_reflectance": {"wavelength_nm": 700, "reflectance_percent": 44}, "interband_ε2": {"0.5 eV": 27, "0.75 eV": 24, "1 eV": 26, "1.25 eV": 19, "1.5 eV": 14, "2 eV": 16, "3 eV": 7.1, "5 eV": 7.2}, "colour_CIELAB": {"L*": 73, "a*": 2, "b*": 13, "C*": 13}, "sunlight_absorbed_by_an_opaque_piece_percent": 51, "daylight_through_a_10_nm_film_percent": 39, "width_of_hyperbolic_range_eV": 0.0, "absorption_of_a_small_sphere_in_water_um2_per_um3": {"400 to 700 nm": 25, "700 to 1350 nm": 8.5}, "mean_interband_ε2_from_800_to_2500_nm": 22}, "ground_state": {"method": "r²SCAN", "program": "dft", "energy_above_hull_meV_per_atom": 82, "magnetic_order": "none"}, "notes_on_the_results": {"notes": ["The free electrons' plasma energy is 3.73 eV (3.6 across c and 4.1 along c). The plasmon is given for light polarised along c, where the crystal conducts best. That polarisation's ε₁ first rises through zero at 1.32 eV, but with an ε₂ of 14 that is too damped to count as a plasmon. The lowest zero that is sharp, or has little loss, is the plasmon at 11.99 eV.", "Up to 8 eV, the mean ε₂ of the transitions between bands has local peaks of 28 at 0.4 eV and 12 at 4.5 eV. For light polarised along c, the ε₂ of the transitions between bands is already over 1 at 0.3 eV, the lowest energy that is looked at, so no onset is given. A clear window, in which it stays under 1 just above the plasmon, is looked for only where the plasmon lies under 5 eV.", "At 633 nm, by axis, ε is 3.2 + 18i across c and −1.7 + 11i along c. Depending on the polarisation, it reflects 49% across c and 47% along c, a contrast of 2 points.", "Between 0.5 and 5 eV, a small sphere of it in water absorbs with its most prominent peak at 3.32 eV, where its cross-section for each volume is 35 μm² per μm³ and ε is −0.75 + 6.1i for the polarisation that absorbs most. By 5 eV that cross-section has risen further, to 53. The sphere's plasmon needs ε₁ near −3.5 and a small ε₂.", "From 5.42 eV to 6.15 eV, ε₁ is negative for one polarisation and positive for another, and that is the widest of several such stretches. But to count as hyperbolic it has to be larger in size than ε₂ in both, and no such range is 0.05 eV wide. Within that stretch it comes nearest at 6.10 eV, where ε is −0.72 + 6.6i across c and 1.4 + 11i along c."]}, "run_times": {"this_property": ["r²SCAN single point with independent-particle optics (4 atoms, 864 k-points, 65 bands, k·p interpolation between the k-points): 40 s on 4 vCPUs (Intel Xeon)."]}}